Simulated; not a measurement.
{"formula": "Rb3Sb2Br9", "space_group": "P-3m1", "property": "the gap in a hybrid made for molecules, with unscreened exchange at long range", "method": {"name": "a long-range corrected hybrid, starting from the crystal as relaxed in r²SCAN+rVV10", "program": "dft", "settings": {"hybrid": "CAM-B3LYP"}, "run_in": "CAM-B3LYP", "as_run": ["The DFT code calculated the crystal as relaxed in r²SCAN+rVV10, with no atom moved, in CAM-B3LYP, which has 19% exact exchange at short range and 65% at long range, with parameters fitted to molecules."], "in_general": "CAM-B3LYP (Yanai et al., 2004) and LC-ωPBE (Vydrov and Scuseria, 2006) lack a crystal's screening. Spin–orbit coupling and zero-point motion are left out. Allowing for those, in our tests CAM-B3LYP's gaps were 1 to 3 eV too wide in semiconductors and main-group oxides, and LC-ωPBE's 4 to 5, reaching 5 and 7 with partly filled d shells. CAM-B3LYP was within about 1 eV in alkali halides and alkaline-earth fluorides. The DFT code gives the levels and the moments. Our own scripts find the band edges, taking levels between the k-mesh's points from a like hybrid of shorter range."}, "notes": ["The DFT code calculated the crystal as relaxed in r²SCAN+rVV10, with no atom moved, in CAM-B3LYP, which has 19% exact exchange at short range and 65% at long range, with parameters fitted to molecules."], "structure": {"cell": {"a": 7.736, "c": 9.597}, "sites": [["Rb", "1a", 0, 0, 0], ["Rb", "2d", "1/3", "2/3", 0.3329], ["Sb", "2d", "1/3", "2/3", 0.8072], ["Br", "3e", 0.5, 0, 0], ["Br", "6i", 0.1658, 0.8342, 0.6582]], "relaxed_in": "r²SCAN+rVV10", "starting_structure": "a calculated one from the Materials Project"}, "values": {"band_gap_by_CAM-B3LYP_in_eV": 4.72}, "notes_on_the_results": {"notes": ["Band gap (CAM-B3LYP): 4.72 eV, direct, at Γ. r²SCAN+rVV10's own gap is 1.97 eV, and direct."]}, "run_times": {"this_calculation": ["CAM-B3LYP single point (14 atoms, 18 k-points): 28 s on 16 vCPUs (AMD EPYC).", "The DFT code, double-range-separated hybrid single point with band energies (14 atoms, 18 k-points, bands at 2 k-points): 46 s on 16 vCPUs (AMD EPYC).", "Together these used 20 vCPU-minutes."]}}